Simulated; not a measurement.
{"formula": "Cu3Cr9Se16", "space_group": "R3m", "property": "band gap", "method": {"name": "HSE06, without phonons or spin–orbit coupling", "program": "dft", "known_error": "In our tests HSE06 left no gap in two magnets that are measured to have one of about 1 eV or more."}, "notes": ["The calculation keeps the crystal's symmetry, so it could miss a gap that needs orbitals or charges to order, or atoms to pair.", "The remaining notes are on the crystal's structure and ground state.", "Without a U, r²SCAN can turn an insulating sulfide or selenide with moments into a metal, as r²SCAN did GaV₄S₈ in our tests, though most such metals had no gap in HSE06 either.", "r²SCAN can give a metal moments that are too large, or that the real one lacks, and can choose the wrong order."], "values": {"band_gap_eV": 0.0}, "structure": {"cell": {"a": 7.373, "c": 36.157}, "sites": [["Cu", "3a", 0, 0, 0], ["Cu", "3a", 0, 0, 0.1251], ["Cu", "3a", 0, 0, 0.5004], ["Cr", "3a", 0, 0, 0.3145], ["Cr", "3a", 0, 0, 0.6253], ["Cr", "3a", 0, 0, 0.8122], ["Cr", "9b", 0.165, 0.835, 0.3967], ["Cr", "9b", 0.1646, 0.8354, 0.8948], ["Se", "3a", 0, 0, 0.1911], ["Se", "3a", 0, 0, 0.4346], ["Se", "3a", 0, 0, 0.6922], ["Se", "3a", 0, 0, 0.9336], ["Se", "9b", 0.1548, 0.8452, 0.2696], ["Se", "9b", 0.1572, 0.8428, 0.7698], ["Se", "9b", 0.1762, 0.8238, 0.0227], ["Se", "9b", 0.1765, 0.8235, 0.5217]], "relaxed_in": "r²SCAN", "starting_structure": "a guess, made by putting other elements into another crystal's structure, and relaxing or resizing it with learned potentials"}, "ground_state": {"method": "r²SCAN", "program": "dft", "energy_above_hull_meV_per_atom": 8, "band_gap_eV": 0.0, "magnetic_order": "ferromagnetic"}, "notes_on_the_results": {"notes": ["It isn't counted as a half-metal in HSE06: the minority spin has a gap of 1.91 eV, but the Fermi level lies at or beyond its lower edge."]}, "run_times": {"this_property": ["HSE06 single point with band energies, 2 runs (28 atoms, 25 k-points, bands at 11 k-points, spin-polarised): 8.8 to 12 min each on 32 vCPUs (Intel Xeon).", "PBEsol+U single point, 6 runs (28 atoms, 4 k-points, spin-polarised): 19 to 43 s each on 4 vCPUs (Intel Xeon), summing to 3.5 min.", "PBEsol+U search for the lowest filling of the orbitals (28 atoms, 4 k-points, spin-polarised, light settings): 1.9 min on 4 vCPUs (Intel Xeon).", "Together these used 12 vCPU-hours."]}}